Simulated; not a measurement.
{"formula": "HfTi2Ga", "space_group": "Cmcm", "property": "orbital make-up of the electronic states", "method": {"name": "r²SCAN, with Löwdin's projections of the states", "program": "our DFT code", "known_error": "In our tests on 61 crystals, our DFT code and VASP agreed within 0.05 eV on a centre and 1 point on a share nine times in ten, but another choice of orbitals often changes a share by 10 to 60% of itself, and typically moves a centre by 0.1 eV, or by 0.3 for an early metal's d and 0.7 for a metal's p."}, "notes": ["Our DFT code projects the states on free atoms' orbitals, made orthogonal by Löwdin's method, and our own script averages over energy, so counts and shares are approximate.", "A shell's centre is the mean energy of the middle 80% of its filled states, over all its element's atoms, and its marks are the means around their 10% and 90% points. Its count includes its share of the bonds, so a formally empty shell has one too.", "Energies are from the Fermi level, and states are counted down to −17 eV. A shell may have gaps between its marks, so its centre is a mean and needn't be a level. Weight in a distant band can pull a mark far out, and the centre too.", "Densities of states are of both spins, and are converged to about 5%, except beside narrow peaks and in dips. Those at the Fermi level are averaged over about 0.1 eV, so beside a steep edge they take in its tail.", "The rest of the states lies in shells that aren't named, such as most elements' outer s, or in no orbital, as between the atoms. Most metals' empty p shells aren't projected on, so their neighbours' counts and shares take in part of that weight.", "These states are calculated without spin–orbit coupling, which would split Hf 5d.", "The remaining notes are on the crystal's structure and ground state.", "r²SCAN can give a metal moments that are too large, or that the real one lacks, and can choose the wrong order."], "structure": {"cell": {"a": 3.894, "b": 19.482, "c": 3.795}, "sites": [["Hf", "4c", 0, 0.1958, 0.25], ["Ti", "4c", 0, 0.5561, 0.25], ["Ti", "4c", 0, 0.9393, 0.25], ["Ga", "4c", 0, 0.3394, 0.25]], "relaxed_in": "r²SCAN", "starting_structure": "a calculated one from the Alexandria database"}, "values": {"filled_shells": {"Hf 5d": {"electrons_per_atom": 2.9, "centre_eV": -1.49, "lower_mark_eV": -5.2, "upper_mark_eV": -0.2}, "Ti 3d": {"electrons_per_atom": 2.9, "centre_eV": -1.08, "lower_mark_eV": -2.6, "upper_mark_eV": -0.2}, "Ga 4s": {"electrons_per_atom": 1.2, "centre_eV": -6.53, "lower_mark_eV": -7.9, "upper_mark_eV": -3.3}, "Ga 4p": {"electrons_per_atom": 2.7, "centre_eV": -2.02, "lower_mark_eV": -4.5, "upper_mark_eV": -0.6}}, "states_at_the_fermi_level_per_eV_per_atom": 0.91, "mean_states_per_eV_per_atom_in_ranges_from_the_fermi_level": {"−1.5 to 0 eV": 1.29, "−0.3 to 0 eV": 1.27, "0 to 0.3 eV": 0.74, "0 to 1.5 eV": 0.71}, "shares_at_the_fermi_level_percent": {"Ti 3d": 53, "Hf 5d": 32, "Ga 4p": 8, "the rest": 7}, "states_at_the_fermi_level_per_eV_per_atom_of_its_element": {"Hf 5d": 1.15, "Ti 3d": 0.96, "Ga 4s": 0.011, "Ga 4p": 0.29}}, "ground_state": {"method": "r²SCAN", "program": "our DFT code", "energy_above_hull_meV_per_atom": 40, "magnetic_order": "antiferromagnetic"}, "notes_on_the_results": {"notes": ["Within 1.5 eV of the Fermi level the density of states, per eV and atom and averaged over about 0.1 eV, is highest (1.63) at −1.10 eV. It stays above half of that from −1.33 to +0.08 eV. Within 1.5 eV of the Fermi level it is lowest (0.48) at +0.60 eV."]}, "run_times": {"this_property": ["Our DFT code, r²SCAN single point with density of states (8 atoms, 9×9×9 k-mesh, 17×17×17 k-mesh for the density of states, spin-polarised): 3.5 min on 16 vCPUs (AMD EPYC)."]}}